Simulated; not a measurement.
{"formula": "Tm2ZnS4", "space_group": "Pnma", "property": "an insulator's band gap by Slater's half-occupation idea, a semilocal stand-in for GW", "method": {"name": "the DFT-1/2 method, starting from the crystal as relaxed in r²SCAN", "program": "VASP 6.6.1; Quantum ESPRESSO 7.5 for the free atoms' tabulated potentials", "run_in": "PBEsol-1/2", "in_general": "Ferreira, Marques and Teles's method (2008) adds to PBEsol the change in an atom's potential on losing half an electron, cut off to give the widest gap. It is self-consistent, without spin–orbit coupling. Against Tran and Blaha's measured gaps (2017), ours average 0.3 eV too wide for 32 semiconductors (at worst 1.0), and too narrow for five wide-gap oxides (0.5), seven wide-gap halides (1.0), and copper(I) oxide and halides (0.9). Quantum ESPRESSO's atomic code gives that change in the potential, and VASP the levels. Our own scripts trim the change, add it to the PAW data, choose the shells and radii, and find the band edges.", "caveats": ["Its base functional and its rule for d shells were kept here partly because the alternatives overshot measured gaps further, and this crystal may have been among those compared.", "Our PAW files hold the 4f electrons of Tm in the core, as those of a trivalent ion, so its 4f moments and levels are left out unless a method treats that shell by name."]}, "values": {"band_gap_in_PBEsol-1/2_in_eV": 3.8, "excess_of_the_least_direct_gap_over_the_band_gap_in_PBEsol-1/2_in_eV": 0}, "structure": {"cell": {"a": 13.311, "b": 7.748, "c": 6.253}, "sites": [["Tm", "4a", 0, 0, 0], ["Tm", "4c", 0.2345, 0.25, 0.4962], ["Zn", "4c", 0.4084, 0.25, 0.912], ["S", "4c", 0.0707, 0.25, 0.7442], ["S", "4c", 0.4099, 0.25, 0.2761], ["S", "8d", 0.1681, 0.5121, 0.2436]], "relaxed_in": "r²SCAN", "starting_structure": "a measured one from the Crystallography Open Database"}, "notes_on_the_results": {"notes": ["Band gap in PBEsol-1/2, by VASP, on the structure that r²SCAN gave: 3.80 eV, direct, at Γ.", "In plain PBEsol, the valence top's projection on the atoms' orbitals is 84% S p. Half an electron was taken from S 3p.", "The radius was scanned on a coarser k-mesh, where plain PBEsol gives a gap of 2.23 eV. With S 3p's potential cut off at 1.57, 1.83 and 2.14 Å, the gap is 3.62, 3.80 and 3.62 eV, so 1.84 Å was taken, at the peak of a curve through those.", "With the correction, the projection is 81% S p at the valence top, and 65% Tm d and 10% S d at the conduction bottom.", "Band gap in r²SCAN itself, by our DFT code in the ground state: 2.78 eV, direct, at Γ."]}, "run_times": {"this_calculation": ["VASP, PBEsol-1/2 ground state and band-edge search, with the coarser runs that choose the correction (28 atoms, 18 k-points): 14 min on 16 vCPUs (AMD EPYC)."]}}